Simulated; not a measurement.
{"material": "amorphous Sc₀.₈Ti₀.₂O₁.₆ on Si", "family": "amorphous insulators on silicon, germanium and other cubic channels", "design": {"channel": "Si", "host": "Sc", "guest": "Ti", "share": 0.2, "nitrogen": 0}, "what": "one cell of amorphous Sc₀.₈Ti₀.₂O₁.₆", "formula": "Sc32Ti8O64", "method": "Quenched from the melt with the learned potential PET-MAD, which also gave the vibrations, and relaxed with its cell in r²SCAN (our DFT code). The gap with vibrations is from one snapshot, so its difference from the gap at rest is noisy. A gap is at Γ. It passes over one filled level for every 20 anions, and up to as many empty ones that are spread over fewer than ten atoms. The optical permittivity is from r²SCAN in VASP.", "check_against_measurements": {"summary": "This method failed its check, against internal photoemission from one group on 12 channels and photoemission from seven groups on silicon. Between channels, a change in the insulator's conduction edge over the channel's valence edge was 0.68 eV off (root mean square), where 0.5 was allowed and predicting no change gives 0.70. A change of insulator was 0.69 eV off for electrons, against 0.64, and 0.87 for holes, against 0.92. Without silica, both were about twice as far off as predicting no change. Against internal photoemission, the conduction edges of insulators other than silica lay 0.5 eV too low on silicon, on average, and 0.5 eV too high on germanium. Barriers for holes were 0.7 eV too high on average, and Al₂O₃'s and HfO₂'s on silicon 0.9 to 2.3 eV too high. Nine of the alloy channels weren't compared, SiGe among them. The channel's gap, which the barrier for electrons subtracts, is unchecked, as are the density, the permittivity and the bonds.", "properties": {}}, "caveats": ["By our own rule, a cell is partly crystallised if its cations' strongest Bragg peak is over half a perfect crystal's. Glassy ones have 0.15 to 0.4 of it, and some lie between.", "The hybrid's gaps of these glasses can miss those of real films by about 2 eV either way. Silica's is 9.9 eV against a measured 8.9 (Afanas'ev and Stesmans, 2000)."], "quench_ps": 13.8, "partly_crystallised": false, "density_g_cm3": 3.558, "optical_permittivity_zz": 4.372, "gap_ev": {"r2scan": 3.698, "hse06": 4.945, "dielectric_dependent_pbe0": 5.509, "dielectric_dependent_pbe0_with_vibrations": 5.458}, "cations": {"Sc": {"anions_around": 5.781, "median_bond_angstrom": 2.101}, "Ti": {"anions_around": 5.5, "median_bond_angstrom": 1.929}}, "largest_force_left_ev_angstrom": 0.041, "structure_from_learned_potential": {"lattice_angstrom": [[10.987, 0.0, 0.0], [0.0, 10.987, 0.0], [0.0, 0.0, 10.987]], "sites_fractional": [["O", 0.1619, 0.9125, 0.1465], ["Sc", 0.2341, 0.9628, 0.5107], ["Sc", 0.8796, 0.5772, 0.1332], ["Sc", 0.0819, 0.3406, 0.1107], ["O", 0.6001, 0.9564, 0.0558], ["O", 0.7107, 0.357, 0.308], ["O", 0.9101, 0.3992, 0.1354], ["Sc", 0.1692, 0.0705, 0.0317], ["Sc", 0.9074, 0.758, 0.6341], ["Ti", 0.3066, 0.1481, 0.726], ["O", 0.8962, 0.9386, 0.2216], ["O", 0.8263, 0.1262, 0.0379], ["Sc", 0.1116, 0.906, 0.7713], ["Sc", 0.3516, 0.4851, 0.7842], ["O", 0.7997, 0.6907, 0.7681], ["O", 0.2119, 0.8372, 0.3771], ["O", 0.6734, 0.1228, 0.2193], ["O", 0.4018, 0.4422, 0.9555], ["Sc", 0.3444, 0.2601, 0.9753], ["O", 0.4374, 0.8849, 0.8248], ["Sc", 0.8154, 0.7765, 0.3216], ["Sc", 0.2377, 0.3752, 0.5332], ["O", 0.2849, 0.0801, 0.877], ["O", 0.2577, 0.6652, 0.2268], ["O", 0.1123, 0.5107, 0.0471], ["Ti", 0.4102, 0.7478, 0.9151], ["O", 0.6226, 0.0604, 0.4818], ["Ti", 0.4481, 0.8229, 0.6509], ["O", 0.1193, 0.2476, 0.9616], ["Sc", 0.2903, 0.5358, 0.0902], ["O", 0.4569, 0.5262, 0.1954], ["O", 0.09, 0.0678, 0.4552], ["Sc", 0.5703, 0.7856, 0.1451], ["O", 0.9644, 0.1736, 0.7689], ["O", 0.8588, 0.1191, 0.5355], ["O", 0.7629, 0.5398, 0.9632], ["O", 0.4278, 0.6603, 0.7463], ["Sc", 0.1788, 0.662, 0.6236], ["O", 0.0317, 0.6897, 0.5184], ["O", 0.8111, 0.838, 0.4974], ["O", 0.8837, 0.2006, 0.2957], ["Ti", 0.5478, 0.3943, 0.2477], ["Sc", 0.7661, 0.7283, 0.9434], ["O", 0.598, 0.4792, 0.79], ["Ti", 0.7555, 0.9984, 0.1295], ["O", 0.4108, 0.9552, 0.5413], ["Sc", 0.1195, 0.6787, 0.3551], ["O", 0.9808, 0.7097, 0.235], ["O", 0.6673, 0.8843, 0.2771], ["Sc", 0.4991, 0.0961, 0.1503], ["O", 0.1656, 0.0546, 0.6698], ["O", 0.2788, 0.3004, 0.7867], ["Sc", 0.0724, 0.3233, 0.7929], ["O", 0.6219, 0.3677, 0.1004], ["O", 0.1789, 0.5093, 0.7319], ["O", 0.4613, 0.7672, 0.2918], ["O", 0.5616, 0.6891, 0.9699], ["O", 0.3896, 0.8205, 0.0711], ["O", 0.7423, 0.7086, 0.1391], ["Sc", 0.7842, 0.2728, 0.1507], ["O", 0.555, 0.5071, 0.407], ["O", 0.2468, 0.8311, 0.6483], ["O", 0.6031, 0.8636, 0.6439], ["O", 0.0802, 0.2895, 0.6041], ["O", 0.0603, 0.7302, 0.7583], ["Sc", 0.399, 0.6154, 0.3662], ["Sc", 0.2767, 0.2295, 0.2702], ["Sc", 0.55, 0.0397, 0.8657], ["Sc", 0.5432, 0.5561, 0.6203], ["O", 0.9586, 0.4597, 0.8192], ["O", 0.1984, 0.352, 0.3667], ["Sc", 0.0743, 0.5946, 0.8866], ["Ti", 0.7174, 0.4779, 0.4334], ["O", 0.938, 0.9358, 0.6993], ["Sc", 0.5841, 0.4956, 0.9706], ["O", 0.2711, 0.3544, 0.1326], ["Sc", 0.8777, 0.0422, 0.8716], ["O", 0.4654, 0.2554, 0.2843], ["O", 0.653, 0.3043, 0.5221], ["O", 0.9507, 0.6901, 0.9926], ["Sc", 0.7464, 0.9796, 0.609], ["Ti", 0.3016, 0.8497, 0.2226], ["O", 0.1101, 0.1647, 0.1908], ["Sc", 0.002, 0.0752, 0.3006], ["O", 0.2425, 0.5772, 0.4671], ["O", 0.2708, 0.6525, 0.9296], ["O", 0.5103, 0.1739, 0.9795], ["O", 0.4715, 0.7088, 0.5206], ["O", 0.4004, 0.9849, 0.2836], ["O", 0.7997, 0.5869, 0.3424], ["Sc", 0.7385, 0.188, 0.4075], ["O", 0.0503, 0.9598, 0.9361], ["O", 0.7159, 0.0378, 0.7888], ["O", 0.7343, 0.533, 0.5899], ["Sc", 0.5289, 0.9038, 0.4062], ["Sc", 0.9931, 0.8421, 0.086], ["Sc", 0.5105, 0.1975, 0.5538], ["O", 0.4071, 0.4387, 0.6131], ["O", 0.4759, 0.1372, 0.7228], ["O", 0.3243, 0.1293, 0.1094], ["Ti", 0.0116, 0.1376, 0.6043], ["O", 0.8266, 0.8986, 0.9941], ["O", 0.3252, 0.2023, 0.5457], ["Sc", 0.7851, 0.5096, 0.7757]]}, "structure_after_r2scan": {"lattice_angstrom": [[11.067, -0.122, -0.083], [-0.122, 10.956, -0.013], [-0.083, -0.013, 10.954]], "sites_fractional": [["O", 0.168, 0.9067, 0.1388], ["Sc", 0.236, 0.9666, 0.5116], ["Sc", 0.8762, 0.5784, 0.1337], ["Sc", 0.0813, 0.3407, 0.1078], ["O", 0.6002, 0.9573, 0.0536], ["O", 0.7109, 0.3581, 0.3117], ["O", 0.9124, 0.4015, 0.1367], ["Sc", 0.1695, 0.0711, 0.0323], ["Sc", 0.9046, 0.7552, 0.6324], ["Ti", 0.3057, 0.1506, 0.7274], ["O", 0.8971, 0.9413, 0.2232], ["O", 0.8272, 0.1291, 0.0408], ["Sc", 0.1081, 0.9078, 0.7719], ["Sc", 0.3459, 0.4931, 0.7861], ["O", 0.8003, 0.6875, 0.769], ["O", 0.2173, 0.8417, 0.3741], ["O", 0.6747, 0.1233, 0.219], ["O", 0.4032, 0.4448, 0.9556], ["Sc", 0.3449, 0.2616, 0.9751], ["O", 0.4351, 0.8886, 0.8266], ["Sc", 0.8164, 0.7783, 0.3214], ["Sc", 0.2391, 0.3751, 0.5366], ["O", 0.2809, 0.0833, 0.8786], ["O", 0.2569, 0.6633, 0.2283], ["O", 0.1163, 0.5097, 0.0419], ["Ti", 0.413, 0.7479, 0.9121], ["O", 0.6293, 0.0486, 0.4773], ["Ti", 0.4478, 0.8269, 0.6517], ["O", 0.1193, 0.2465, 0.9602], ["Sc", 0.2919, 0.5381, 0.0884], ["O", 0.4536, 0.522, 0.202], ["O", 0.0866, 0.0624, 0.4569], ["Sc", 0.5707, 0.7833, 0.1437], ["O", 0.9677, 0.1713, 0.7684], ["O", 0.8594, 0.1196, 0.5351], ["O", 0.7632, 0.5384, 0.9653], ["O", 0.4321, 0.6644, 0.7446], ["Sc", 0.174, 0.6642, 0.623], ["O", 0.0295, 0.6962, 0.5149], ["O", 0.8022, 0.8333, 0.4998], ["O", 0.8827, 0.2077, 0.2986], ["Ti", 0.5475, 0.3938, 0.2513], ["Sc", 0.7658, 0.728, 0.9424], ["O", 0.5978, 0.4802, 0.7895], ["Ti", 0.7544, 0.9982, 0.1306], ["O", 0.4153, 0.9602, 0.5358], ["Sc", 0.1206, 0.6831, 0.3545], ["O", 0.9796, 0.7124, 0.2354], ["O", 0.6694, 0.8831, 0.2741], ["Sc", 0.5, 0.0961, 0.1497], ["O", 0.1652, 0.0537, 0.6702], ["O", 0.2795, 0.3039, 0.7859], ["Sc", 0.0735, 0.3242, 0.7917], ["O", 0.6209, 0.3698, 0.1044], ["O", 0.1734, 0.5078, 0.7288], ["O", 0.4636, 0.76, 0.2895], ["O", 0.564, 0.6885, 0.9681], ["O", 0.391, 0.8112, 0.0691], ["O", 0.7418, 0.7071, 0.1396], ["Sc", 0.7831, 0.2759, 0.153], ["O", 0.5562, 0.5087, 0.412], ["O", 0.2483, 0.8335, 0.6471], ["O", 0.6009, 0.872, 0.6556], ["O", 0.0813, 0.2876, 0.6027], ["O", 0.0586, 0.7307, 0.7573], ["Sc", 0.3971, 0.6118, 0.3689], ["Sc", 0.2783, 0.2334, 0.2672], ["Sc", 0.5542, 0.0417, 0.8645], ["Sc", 0.5439, 0.5574, 0.6221], ["O", 0.9564, 0.4565, 0.8201], ["O", 0.209, 0.3568, 0.3672], ["Sc", 0.0705, 0.5944, 0.8856], ["Ti", 0.7172, 0.4797, 0.4347], ["O", 0.9358, 0.9345, 0.6968], ["Sc", 0.5845, 0.4946, 0.9698], ["O", 0.2699, 0.3559, 0.13], ["Sc", 0.8784, 0.0461, 0.8769], ["O", 0.4667, 0.2515, 0.2836], ["O", 0.6391, 0.2903, 0.5209], ["O", 0.9502, 0.6904, 0.9937], ["Sc", 0.7503, 0.9788, 0.6115], ["Ti", 0.3046, 0.8461, 0.2208], ["O", 0.1102, 0.1656, 0.1917], ["Sc", 0.9976, 0.0826, 0.3031], ["O", 0.2388, 0.5848, 0.4684], ["O", 0.274, 0.6469, 0.92], ["O", 0.5086, 0.1748, 0.9785], ["O", 0.4772, 0.7159, 0.5191], ["O", 0.4112, 0.9772, 0.2762], ["O", 0.7989, 0.5895, 0.3455], ["Sc", 0.7362, 0.1864, 0.4091], ["O", 0.0474, 0.9609, 0.936], ["O", 0.7196, 0.0449, 0.7901], ["O", 0.7365, 0.5277, 0.5931], ["Sc", 0.5332, 0.8928, 0.4066], ["Sc", 0.9931, 0.8435, 0.0878], ["Sc", 0.5055, 0.1712, 0.5472], ["O", 0.3997, 0.4509, 0.613], ["O", 0.4724, 0.1345, 0.7238], ["O", 0.325, 0.1307, 0.1111], ["Ti", 0.0121, 0.1344, 0.6045], ["O", 0.8255, 0.8991, 0.9956], ["O", 0.3222, 0.1972, 0.5459], ["Sc", 0.7844, 0.5055, 0.7783]]}, "run_times": ["r²SCAN and HSE06 on the channel's crystal in our DFT code (8 atoms): 26 s on 16 vCPUs (Intel Xeon).", "melt, quench and vibrations of the glass with PET-MAD, 6 runs (104 atoms): 1,713 to 5,032 s each on 4 vCPUs (AMD EPYC).", "r²SCAN relaxation of the glass in our DFT code, 6 runs (104 atoms): 136 to 363 s each on 16 vCPUs (AMD EPYC).", "levels of the glass in our DFT code, once with HSE06 and twice with dielectric-dependent PBE0, 6 runs (104 atoms): 237 to 515 s each on 16 vCPUs (AMD EPYC, Intel Xeon).", "melt and quench of the insulator on the channel with PET-MAD, 10 runs (221 atoms): 498 to 1,504 s each on 16 vCPUs (AMD EPYC, Intel Xeon).", "r²SCAN relaxation of the stack in our DFT code, 10 runs (221 atoms): 108 to 782 s each on 16 vCPUs (AMD EPYC, Intel Xeon)."]}